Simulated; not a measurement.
{"formula": "Sc13Ag2", "space_group": "P-1", "property": "plasma frequency and Fermi velocity", "method": {"name": "r²SCAN", "program": "The DFT code and BoltzTraP2 26.3.1", "known_error": "In our tests on 28 metals, its plasma frequencies missed the measured ones by 13% in the median and were mostly too high, most of all in the magnets Fe and FeSn, at 1.7 and 2.6 times the measured."}, "notes": ["BoltzTraP2 interpolated the bands from 2206 irreducible k-points. The sums over the Fermi surface are at 300 K, without spin–orbit coupling. The plasma frequency is Drude's, unscreened. All electrons are taken to have one mean free path λ, which isn't calculated. Correlations that make electrons heavier are left out.", "These are the figures of the magnetic order that is given, and can change much with that order.", "The remaining notes are on the crystal's structure and ground state.", "r²SCAN can give a metal moments that are too large, or that the real one lacks, and can choose the wrong order."], "caution": "The crystal's structure or ground state is in some doubt; see the notes after the results.", "values": {"plasma_frequency_eV": 1.28, "rms_fermi_velocity_1e5_m_per_s": 1.18, "resistivity_times_mean_free_path_1e-16_ohm_m2": 38.3, "lowest_plasma_frequency_eV": 1.24, "highest_plasma_frequency_eV": 1.33, "resistivity_times_mean_free_path_along_best_axis_1e-16_ohm_m2": 35.2, "resistivity_times_mean_free_path_along_worst_axis_1e-16_ohm_m2": 40.3, "spin_polarisation_of_current_percent": -19}, "structure": {"cell": {"a": 6.144, "b": 8.097, "c": 7.939, "alpha": 66.16, "beta": 82.75, "gamma": 79.45}, "sites": [["Sc", "1a", 0, 0, 0], ["Sc", "2i", 0.1126, 0.7388, 0.4788], ["Sc", "2i", 0.1994, 0.1518, 0.2293], ["Sc", "2i", 0.2479, 0.577, 0.9488], ["Sc", "2i", 0.3142, 0.9694, 0.6594], ["Sc", "2i", 0.3787, 0.3888, 0.4083], ["Sc", "2i", 0.4957, 0.7903, 0.1464], ["Ag", "2i", 0.064, 0.3807, 0.7705]], "relaxed_in": "r²SCAN", "starting_structure": "a calculated one from the Alexandria database"}, "ground_state": {"method": "r²SCAN", "program": "dft", "energy_above_hull_meV_per_atom": 69, "magnetic_order": "ferromagnetic", "kind_of_order_is_decided_in_this_method": false}, "notes_on_the_results": {"notes": ["The plasma frequency is 1.33 eV at 20° from the normal to the ab plane, 1.28 at 20° from [1−10] and 1.24 at 22° from a, with a root mean square of 1.28.", "The resistivity times λ is 35.2 × 10⁻¹⁶ Ω m² at 14° from the normal to the ab plane, 39.7 at 8° from [1−10] and 40.3 at 16° from [110], with a harmonic mean of 38.3.", "The mean plasma frequency is 0.82 eV for the majority spin and 0.99 eV for the minority spin, which add in squares. In these sums the two spins have 0.47 and 0.59 states per eV and atom, with root-mean-square velocities of 1.13 and 1.22 × 10⁵ m/s. With one relaxation time, the current's spin polarisation is 19%, in favour of the minority spin.", "The remaining notes are on the crystal's structure and ground state.", "The magnetic order is undecided, since the lowest states are too close to rank with confidence."]}, "run_times": {"this_property": ["r²SCAN single point with band energies, 12 runs (15 atoms, 280 k-points, spin-polarised): from 2.7 min (bands at 320 k-points) to 3.7 min (bands at 441 k-points) on 16 vCPUs (AMD EPYC), summing to 37 min.", "BoltzTraP2, band interpolation and Boltzmann transport, 4 runs (15 atoms): from 6 s (24 bands, 122 irreducible k-points) to 34 s (25 bands, 2,206 irreducible k-points) on 4 vCPUs (AMD EPYC), summing to 57 s.", "Together these used 9.9 vCPU-hours."]}}